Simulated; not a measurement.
{"formula": "Mg3ZnTe4", "space_group": "P-43m", "property": "point defect", "of": {"defect": "Mg on Zn's site"}, "method": {"name": "HSE06 supercell at one k-point, with the atoms held where r²SCAN+rVV10 left them after a search in PBEsol, and corrected for its size", "program": "VASP 6.6.1, with our DFT code for the band gap and the permittivities, and pydefect 0.10.1 for the correction", "known_error": "This sort of defect wasn't checked systematically, but donors' levels deeper than 0.1 eV were 0.3 eV from measured ones on average, and anion vacancies' 0.5 eV."}, "notes": ["Charges from +2 to −2 were calculated, in a supercell of 48 atoms whose images lie 11.0 Å apart. There, at one k-point, VASP relaxed 14 defect structures with PBEsol, and then, with r²SCAN+rVV10, the best at each charge that the defect held. A relaxation stops, often at its first step in the second functional, once it is predicted to gain under 4 meV more in the first or 8 meV in the second, and that gain is counted. One that runs out of steps may have up to 50 meV left. The size correction (after Kumagai and Oba) uses a static permittivity of 8.0.", "An electron that might trap itself beside it wasn't sought. Only the nearest neighbours are listed, so longer bonds may be left out.", "The remaining notes are on the crystal's structure and ground state.", "The gap in r²SCAN+rVV10 is typically 20 to 30% too narrow, by our tests.", "With spin–orbit coupling a gap in r²SCAN+rVV10 is usually too narrow, so it needn't be nearer the real one than the gap without."], "caution": "Some of these results are doubtful; see the notes after them.", "structure": {"cell": {"a": 6.351}, "sites": [["Mg", "3c", 0, 0.5, 0.5], ["Zn", "1a", 0, 0, 0], ["Te", "4e", 0.242, 0.242, 0.242]], "relaxed_in": "r²SCAN+rVV10", "starting_structure": "a calculated one from the Alexandria database"}, "values": {"host_band_gap_eV": 2.82, "stable_charges": [0], "transition_levels": []}, "ground_state": {"method": "r²SCAN+rVV10", "program": "our DFT code", "energy_above_hull_meV_per_atom": 15, "magnetic_order": "none"}, "notes_on_the_results": {"notes": ["VASP then ran HSE06 on one of the defect's structures and on the perfect cell, with the atoms held. Those are the states that were stable in r²SCAN or might become so, and the hybrid hasn't tested any other charge. The valence-band top is the perfect cell's highest level, moved by r²SCAN's step from its k-point to the true top, and the gap of 2.8 eV is HSE06's by our DFT code. These values leave out spin–orbit coupling, which narrows the ground state's gap by 0.26 eV.", "The defect is neutral at every Fermi level, with no level found in the gap. No positive state was found to be stable in the gap. No negative state was found to be stable in the gap.", "Counting from the valence-band top, the study from r²SCAN+rVV10's energies, in the same gap, has no level in the gap.", "At a charge of 0, it has 4 Te at 2.80 Å, where Zn had 4 Te at 2.66 Å.", "HSE06 often makes so wide a gap too narrow, by a few tenths of an eV or, in the widest, by over 2 eV, so levels may lie further from one edge or both than is given, and one just inside the true gap may be missed."]}, "run_times": {"this_property": ["Our DFT code, r²SCAN single point, 2 runs (8 atoms): 4 s (32 k-points) and 30 s (256 k-points) on 4 vCPUs (Intel Xeon).", "Our DFT code, r²SCAN single point with band energies, 3 runs (8 atoms): from 7 s (32 k-points, bands at 4 k-points) to 11 s (32 k-points, bands at 19 k-points) on 4 vCPUs (Intel Xeon), summing to 25 s.", "Our DFT code, HSE06 single point (8 atoms, 32 k-points): 23 s on 16 vCPUs (Intel Xeon).", "Our DFT code, r²SCAN DFPT Γ-point phonons, permittivity and Born charges with their ground state (8 atoms, 54 k-points, 96-point k-mesh for the field's response in a reduced basis): 14 min on 4 vCPUs (Intel Xeon).", "pydefect, finite-size charge corrections, 18 runs: 2 to 3 s each on 4 vCPUs (Intel Xeon), summing to 37 s.", "Its runs, timed or not, include those on the perfect crystal, and the semilocal search for the defect's structures."]}}